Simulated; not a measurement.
{"formula": "HoPO4", "space_group": "I4_1/amd", "property": "the electronic and static permittivities, Born charges and optical vibrations at Γ", "method": {"name": "the dielectric response, starting from the crystal as relaxed in PBE", "program": "our DFT code", "run_in": "PBE", "as_run": ["Our DFT code calculated the response to a field and the vibrations at Γ by perturbation theory in PBE, for the relaxed crystal."], "by_quantity": ["birefringence: PBE, of the electrons alone, at long wavelengths; in size", "refractive index: PBE, of the electrons alone, at long wavelengths"], "in_general": "Perturbation theory gives the electronic permittivity and, except in most magnets, the Born charges. Where it can't take the ground state's functional, another stands in. Harmonic vibrations give the ions' part. Against measurements, r²SCAN's electronic permittivity was typically 5% off (HSE06's 2%), at worst 31% high or 66% low, and the top frequency 3%. Across 120 crystals, r²SCAN's static permittivity was typically 4% off below 20, and 21% above. Our DFT code gives the electrons' response and force constants. A repeat uses VASP. Our own scripts take slopes where runs give only forces or Berry phases, impose symmetry and sum rules, find the modes, and apply Gonze and Lee's formulas.", "caveats": ["Our PAW files hold the 4f electrons of Ho in the core, as those of a trivalent ion, so its 4f moments and levels are left out unless a method treats that shell by name."]}, "notes": ["Our DFT code calculated the response to a field and the vibrations at Γ by perturbation theory in PBE, for the relaxed crystal."], "structure": {"origin_choice": 2, "cell": {"a": 6.945, "c": 6.033}, "sites": [["Ho", "4a", 0, 0.75, 0.125], ["P", "4b", 0, 0.25, 0.375], ["O", "16h", 0, 0.0752, 0.2135]], "relaxed_in": "PBE", "starting_structure": "a measured one from the Crystallography Open Database"}, "values": {"electronic_permittivity": 3.28, "static_permittivity": 9.3, "refractive_index": 1.812, "birefringence": 0.113, "lowest_optical_vibration_at_Γ_in_cm⁻¹": 121, "highest_vibration_at_Γ_without_the_longitudinal_shift_in_cm⁻¹": 1014, "highest_vibration_at_Γ_with_the_longitudinal_shift_in_cm⁻¹": 1139}, "notes_on_the_results": {"notes": ["Electronic permittivity ε∞, with the ions held: 3.15 in the plane of a and b and 3.56 along c, with a mean of 3.28. Well below the gap and above the vibrations, the mean gives a refractive index of 1.812, and the birefringence is 0.113, with the higher index for a field along c.", "Born charges in e, as means over directions: Ho +3.96, P +3.70 (principal values +3.33, +3.33 and +4.42), O −1.91 (principal values −2.93, −1.79 and −1.01).", "Static permittivity, with the ions free and the cell held: 8.95 in the plane of a and b and 10.1 along c, with a mean of 9.35. Of the 6.06 that the ions add to the mean, 3.03 comes from the vibration at 185 cm⁻¹ (kinetic energy 48% O, 35% Ho and 17% P), 1.78 from that at 254 cm⁻¹ (55% O, 35% Ho and 10% P) and 0.56 from that at 944 cm⁻¹ (58% O and 42% P). The polar vibrations' mean frequency, weighted by what each adds and taken over inverse squares, is 225 cm⁻¹.", "Optical vibrations at Γ, without the longitudinal shift, run from 121 to 1014 cm⁻¹, and number 33. The lowest one's kinetic energy is 100% O, and the highest one's 60% O and 40% P. With the field that a long polar wave brings, the highest frequency in any direction is 1139 cm⁻¹, and that vibration's kinetic energy is 53% O and 47% P."]}, "run_times": {"this_calculation": ["Our DFT code, PBE DFPT Γ-point phonons, permittivity and Born charges with their ground state (12 atoms, 4×4×4 k-mesh): 1.9 min on 4 vCPUs (Intel Xeon)."]}}